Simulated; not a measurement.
{"formula": "SrCa2AsCl3", "space_group": "P4/mmm", "property": "effective masses", "method": {"name": "r²SCAN+rVV10 without spin–orbit coupling or phonons, as the bare bands' conductivity masses, averaged over each edge's carriers at 300 K", "program": "The DFT code and BoltzTraP2 26.3.1", "known_error": "In our tests against HSE06 with spin–orbit coupling, r²SCAN's mean masses were 8% off for the electrons of 12 semiconductors and 13% off for the holes of nine, which were mostly too light."}, "notes": ["A carrier's mass is the harmonic mean over directions.", "The distance to the next band is the least at one k-point, among the states within 0.1 eV of the edge.", "The remaining notes are on the crystal's structure and ground state.", "The gap in r²SCAN+rVV10 is typically 20 to 30% too narrow, by our tests."], "structure": {"cell": {"a": 5.788, "c": 5.952}, "sites": [["Sr", "1a", 0, 0, 0], ["Ca", "2e", 0, 0.5, 0.5], ["As", "1b", 0, 0, 0.5], ["Cl", "1d", 0.5, 0.5, 0.5], ["Cl", "2f", 0, 0.5, 0]], "relaxed_in": "r²SCAN+rVV10", "starting_structure": "a calculated one from the Open Quantum Materials Database"}, "values": {"electron_mass_mₑ": 0.55, "electron_masses_by_direction_mₑ": {"in the ab plane": 0.51, "along c": 0.66}, "electron_density_of_states_mass_mₑ": 1.1, "effective_density_of_conduction_states_at_300_K_per_cm3": 3.1e+19, "conduction_bottom_at": "Γ", "distance_to_the_next_conduction_band_eV": 0.0, "hole_mass_mₑ": 0.43, "hole_masses_by_direction_mₑ": {"in the ab plane": 0.85, "along c": 0.21}, "hole_density_of_states_mass_mₑ": 0.5, "effective_density_of_valence_states_at_300_K_per_cm3": 9e+18, "valence_top_at": "Γ", "distance_to_the_next_valence_band_eV": 0.36}, "ground_state": {"method": "r²SCAN+rVV10", "program": "dft", "energy_above_hull_meV_per_atom": 41, "magnetic_order": "none"}, "run_times": {"this_property": ["r²SCAN+rVV10 single point with band energies, 3 runs (7 atoms, 48 k-points): from 9 s (bands at 1 k-point) to 16 s (bands at 97 k-points) on 4 vCPUs (Intel Xeon), summing to 37 s.", "r²SCAN+rVV10 single point with band energies, 4 runs (7 atoms, 48 k-points): from 6 s (bands at 186 k-points) to 11 s (bands at 320 k-points) on 16 vCPUs (Intel Xeon), summing to 33 s.", "BoltzTraP2, band interpolation and Boltzmann transport (7 atoms, 6 bands, 455 irreducible k-points): 11 s on 4 vCPUs (AMD EPYC).", "Together these used 12 vCPU-minutes."]}}